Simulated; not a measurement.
{"formula": "RbCaCdBr5", "space_group": "C2/c", "property": "refractive index and optical absorption", "method": {"name": "r²SCAN+rVV10 by independent particles, moved to HSE06's gap, without excitons, local fields, phonons or spin–orbit coupling", "program": "dft", "known_error": "In our tests on 54 crystals with direct gaps over 1.2 eV, it missed the refractive index measured below the gap by 3% on average, while Abbe numbers were about a quarter too high, and absorption near the edge was often only half the measured."}, "notes": ["The onsets rest on HSE06's gap, which is too narrow in such halides, and leave out excitons, which lower a real edge and so take back part of that error. In our tests on five, that gap lay from 1.5 eV under the measured edge of absorption to 0.3 above it.", "The remaining notes are on the crystal's structure and ground state.", "The gap of a halide in r²SCAN+rVV10 is typically 25 to 35% too narrow, by our tests."], "caution": "Some of these results are doubtful; see the notes after them.", "structure": {"cell": {"a": 9.415, "b": 12.684, "c": 10.274, "beta": 111.97}, "sites": [["Rb", "4e", 0, 0.3491, 0.25], ["Ca", "4a", 0, 0, 0], ["Cd", "4e", 0, 0.6833, 0.25], ["Br", "4e", 0, 0.0842, 0.25], ["Br", "8f", 0.1235, 0.2074, 0.6066], ["Br", "8f", 0.1846, 0.4342, 0.9539]], "relaxed_in": "r²SCAN+rVV10", "starting_structure": "a calculated one from the Alexandria database"}, "values": {"refractive_index_at_long_wavelengths": 1.74, "electronic_permittivity": 3.04, "refractive_index_at_589_nm": 1.78, "refractive_index_at_589_nm_by_polarisation": {"at 10° from a": 1.76, "along b": 1.77, "at 12° from c": 1.8}, "birefringence_at_long_wavelengths": 0.036, "birefringence_at_589_nm": 0.041, "abbe_number": 29, "onset_of_direct_absorption_at_1_per_μm_eV": 4.65, "onset_above_band_gap_eV": 0.06, "onset_of_direct_absorption_at_10_per_μm_eV": 5.21, "direct_absorption_at_589_nm_per_μm": 0, "efficiency_of_an_ideal_solar_cell_0.5_μm_thick_by_direct_absorption_percent": 0.0}, "ground_state": {"method": "r²SCAN+rVV10", "program": "dft", "energy_above_hull_meV_per_atom": 54, "magnetic_order": "none"}, "notes_on_the_results": {"notes": ["Every transition is moved up by 0.69 eV, which makes the least direct gap 4.59 eV, as in HSE06. That is also its band gap.", "The transition across r²SCAN+rVV10's least direct gap, at Γ, is allowed: its Kane energy 2|p|²/m is 2.22 eV, as a mean over polarisations.", "Some polarisation reaches 1 per μm at 4.60 eV, and at 4.77 eV all of them do, a spread of 0.17 eV. The first polarisation lies at 54° from a and the last at 34° from c, 88° apart.", "Up to 12 eV, the mean ε₂, smoothed by 0.1 eV, has peaks of 2.3 at 5.6 eV, 4.2 at 7.4 eV and 4.1 at 8.6 eV.", "Spin–orbit coupling, which is left out, narrows the least direct gap by 0.12 eV, and may move the onsets by as much."]}, "run_times": {"this_property": ["HSE06 single point with band energies (16 atoms, 12 k-points, bands at 4 k-points): 38 s on 16 vCPUs (Intel Xeon).", "r²SCAN+rVV10 single point with independent-particle optics (16 atoms, 30 k-points, 181 bands, k·p interpolation between the k-points): 1.7 min on 4 vCPUs (Intel Xeon).", "r²SCAN+rVV10 single point with independent-particle optics (16 atoms, 30 k-points, 1 k-point for the optics, 55 empty bands): 73 s on 4 vCPUs (Intel Xeon).", "Together these used 22 vCPU-minutes."]}}